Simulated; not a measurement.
{"formula": "La2Cu2O2TeS", "space_group": "P4mm", "property": "point defect", "of": {"defect": "F on O's site"}, "method": {"name": "r²SCAN supercell at one k-point, searched from several starting structures in PBEsol, corrected for its size, and set against HSE06's band edges", "program": "VASP 6.6.1, with our DFT code for the band edges and the permittivity, and pydefect 0.10.1 for the correction"}, "notes": ["Charges from +1 to −1 were calculated, in a supercell of 64 atoms whose images lie 11.5 Å apart. There, at one mean-value k-point, away from Γ, VASP relaxed ten defect structures with PBEsol, and then, with r²SCAN, the best at each charge that the defect held. A relaxation stops, often at its first step in the second functional, once it is predicted to gain under 4 meV more in the first or 8 meV in the second, and that gain is counted. One that runs out of steps may have up to 50 meV left. The size correction (after Kumagai and Oba) uses a static permittivity of 17 to 23 by axis.", "The band edges are HSE06's, by our DFT code, 2.3 eV apart. Aligned by the mean electrostatic potential, HSE06's valence-band top lies 0.49 eV below r²SCAN's, and its conduction-band bottom 0.20 eV above r²SCAN's, whose gap is 1.62 eV with the supercell's settings. These values leave out spin–orbit coupling, which narrows the ground state's gap by 0.13 eV. Unless it is said below, a deep level stays put while those edges move, so its depth changes by that edge's shift.", "Only the nearest neighbours are listed, so longer bonds may be left out.", "The remaining notes are on the crystal's structure and ground state.", "r²SCAN puts Cu's and Ag's filled d levels too high, so such a compound's gap is typically 0.6 to 1.1 eV too narrow, and can close.", "With spin–orbit coupling a gap in r²SCAN is usually too narrow, so it needn't be nearer the real one than the gap without."], "caution": "Some of these results are doubtful; see the notes after them.", "structure": {"cell": {"a": 4.075, "c": 9.011}, "sites": [["La", "1a", 0, 0, 0], ["La", "1b", 0.5, 0.5, 0.2725], ["Cu", "2c", 0.5, 0, 0.6798], ["O", "2c", 0.5, 0, 0.1371], ["Te", "1a", 0, 0, 0.488], ["S", "1b", 0.5, 0.5, 0.8194]], "relaxed_in": "r²SCAN", "starting_structure": "a calculated one from the Open Quantum Materials Database"}, "values": {"stable_charges": null, "transition_levels": null, "formation_energy_with_fermi_level_at_valence_band_top_eV": null, "formation_energy_with_fermi_level_in_mid_gap_eV": null}, "ground_state": {"method": "r²SCAN", "program": "our DFT code", "energy_above_hull_meV_per_atom": 25, "magnetic_order": "none"}, "notes_on_the_results": {"notes": ["The defect's levels aren't settled, since at a charge of −1 the whole cell rearranged. Started from the same rearrangement, the perfect supercell gains nothing that matters in PBEsol, so the rearrangement is the defect's own, and reaches too far for this cell.", "The study goes on without counting those runs of the defect, so none of the numbers below is settled. That leaves no calculated state at a charge of −1, though one there may be stable. It may lie far lower, so any formation energy below may be far too high, and any charge beyond those that were calculated is a guess. As the Fermi level rises through the gap, the defect's charge goes from +1 to 0. (+1/0) is shallow: no deeper state of its electron was found, and a hydrogen-like model with a calculated band mass of 0.59 free-electron masses binds it by roughly 0.019 eV.", "At a charge of +1, it has 4 La at 2.50 Å and 4 O at 2.83 Å, where O had 4 La at 2.38 Å and 4 O at 2.88 Å.", "Formation energy, not settled: 0.95 eV with the Fermi level in mid-gap (−0.20 eV at the valence-band top and 2.08 eV at the conduction-band bottom), under the conditions of growth that favour the defect most, with chemical potentials, counted from the elements at 0 K, of −4.33 eV for F and −3.11 eV for O, in equilibrium with elemental Cu, solid Cu₇Te₄ from OQMD, solid La₂O₂S from the Materials Project, solid LaSF from the Materials Project and solid La₂O₂Te from the Materials Project. Where the energy is below zero, the defect would form until it had moved the Fermi level. These energies put the crystal 25 meV per atom above its competing phases of other formulas, which is within the functional's error, so it is taken as level with them, which narrows the chemical potentials' range or fixes them.", "At a charge of −1 at least one starting structure didn't settle, or rearranged the whole cell, and is left out. Much of the conduction-band bottom lies on La, whose 4f levels r²SCAN misplaces, so the defect's levels are less sure than usual. At a charge of −1 the extra electrons spread widely from each of the search's usual starting structures that settled in PBEsol, whose conduction band lies too low. So four distorted starting structures were relaxed again at a k-point where that band lies 0.35 eV higher. The lowest structure that kept those electrons localised is the best at that charge back at the usual k-point, but its distortion reaches too far for this cell. A DX centre isn't ruled out.", "These further numbers aren't settled. A state at a charge of −1 isn't counted, since the whole cell rearranged. If it is counted, then by r²SCAN's own states, at +1 and −1, (+1/−1) lies 0.40 eV below the conduction-band bottom."], "on_the_method": {"known_error": "Twenty donors' levels were 0.15 eV from measured ones on average, but the seven deeper than 0.1 eV were 0.4 off and the worst 1.4; formation energies were 0.5 eV off for Schottky and Frenkel pairs, nearly all in halides, and a like calculation of neutral oxygen vacancies was 0.8 eV off."}}, "run_times": {"this_property": ["Our DFT code, r²SCAN single point (8 atoms, 64 k-points): 10 s on 4 vCPUs (AMD EPYC).", "Our DFT code, HSE06 single point with band energies (8 atoms, 64 k-points, bands at 1 k-point): 45 s on 16 vCPUs (AMD EPYC).", "Our DFT code, r²SCAN single point with band energies (8 atoms, 128 k-points, bands at 4 k-points): 12 s on 4 vCPUs (AMD EPYC).", "Our DFT code, r²SCAN DFPT Γ-point phonons, permittivity and Born charges with their ground state (8 atoms, 100 k-points, 324-point k-mesh for the density and further k-points of its own for the field's response): 37 s on 16 vCPUs (AMD EPYC).", "pydefect, finite-size charge corrections, 11 runs: 2 to 3 s each on 4 vCPUs, summing to 27 s.", "Its runs, timed or not, include those on the perfect crystal, and any on an element, but not those behind its hull of competing phases."]}}